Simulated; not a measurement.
{"formula": "BaMnCoP2", "space_group": "I-4m2", "property": "relaxed structure and formation energy", "method": {"name": "r²SCAN", "program": "dft", "known_error": "On magnetic metals in our tests, it missed measured formation enthalpies by 0.08 eV per atom and volumes by 2% on average. Its competing phases and elements may have used any of our builds. Put on one zero, their energies agreed within 0.13 meV per atom in nine of ten, but about one magnetic run in fifty ended in another state."}, "notes": ["A learned potential took the relaxation's first steps, and DFT finished it. No distortion of lower symmetry was looked for, except any that an order of spins or orbitals brings, so the crystal may be unstable against one.", "The hull is built from a list of measured and predicted phases of these elements, in the same method. Most of those were relaxed by a learned potential and then loosely by DFT, which in a few left the potential's cell as it was.", "In our tests the cohesive energies of 22 transition metals missed by 0.4 eV per atom on average, and a compound carries its elements' errors in proportion.", "The states at the Fermi level are averaged over about 0.1 eV.", "Our list of phases has no other structure of this formula, so none was compared.", "r²SCAN puts the magnetic metals Cr, Fe and Co too low in energy beside many of their compounds, so one that has been made can seem unstable, most of all where that element is among its competing phases. In our tests, the formation energies of CoSb, Co₂P, Zr₂Co, HfCo₂, FeGe, FeSi and Cr₃Si lay about 0.1 to 0.2 eV per atom above measured ones, but those of Pt's alloys with Cr or Fe (CrPt₃, FePt, FePt₃ and Fe₃Pt) lay about as far below.", "r²SCAN can give a metal moments that are too large, or that the real one lacks, and can choose the wrong order."], "structure": {"cell": {"a": 3.879, "c": 12.797}, "sites": [["Ba", "2a", 0, 0, 0], ["Mn", "2c", 0, 0.5, 0.25], ["Co", "2d", 0, 0.5, 0.75], ["P", "4e", 0, 0, 0.3483]], "relaxed_in": "r²SCAN", "before_relaxation": {"source": "a calculated one from the Open Quantum Materials Database", "space_group": "I-4m2", "cell": {"a": 3.83, "c": 12.329}, "sites": [["Ba", "2a", 0, 0, 0], ["Mn", "2c", 0, 0.5, 0.25], ["Co", "2d", 0, 0.5, 0.75], ["P", "4e", 0, 0, 0.3404]]}}, "values": {"formation_energy_eV_per_atom": -0.887, "energy_above_hull_meV_per_atom": 68, "cohesive_energy_eV_per_atom": 4.24, "band_gap_eV": 0.0, "states_at_fermi_level_per_eV_per_atom": 0.38, "unenhanced_sommerfeld_coefficient_mJ_per_K2_per_mol_of_atoms": 0.88, "density_g_per_cm3": 5.4, "volume_Å3_per_atom": 19.25, "magnetic_order": "ferrimagnetic", "kind_of_order_is_decided_in_this_method": true, "net_moment_μB_per_formula_unit": 1.95, "dimensions_of_bonding": 3, "is_polar": false, "nearest_neighbours_Å": {"Co–P": 2.31, "Mn–P": 2.31, "Ba–P": 3.36}, "neighbours": {"Ba": "8 P at 3.36 Å [BaP₈ cube]", "Mn": "4 P at 2.31 Å and 4 Co at 2.74 Å [MnP₄ tetrahedron, angles 107 to 114°]", "Co": "4 P at 2.31 Å and 4 Mn at 2.74 Å [CoP₄ tetrahedron, angles 107 to 114°]", "P": "2 Mn at 2.31 Å, 2 Co at 2.31 Å and 4 Ba at 3.36 Å"}, "shortest_distances_of_other_pairs_Å": {"Ba–Mn": 3.74, "Ba–Co": 3.74, "Ba–Ba": 3.88, "Mn–Mn": 3.88, "Co–Co": 3.88}, "lowest_mixture_of_other_formulas": [{"formula": "BaCo2P2", "space_group": "I4/mmm", "share_of_atoms": 0.5, "formation_energy_eV_per_atom": -0.859, "structure_is_by_analogy": true}, {"formula": "BaMn2P2", "space_group": "I4/mmm", "share_of_atoms": 0.5, "formation_energy_eV_per_atom": -1.051, "structure_is_from": "the Materials Project"}], "energy_above_that_mixture_meV_per_atom": 68}, "notes_on_the_results": {"notes": ["Through its 8 P, Ba shares faces with 4 Ba, edges with 4 Ba, 4 Mn and 4 Co, and corners with 8 Mn and 8 Co. Through its 4 P, Mn shares edges with 4 Ba and 4 Co, and corners with 8 Ba and 4 Mn (Mn–P–Mn 114°). Through its 4 P, Co shares edges with 4 Ba and 4 Mn, and corners with 8 Ba and 4 Co (Co–P–Co 114°).", "The formation energy is relative to bcc Ba, antiferromagnetic δ-Mn (lower in r²SCAN than its usual form), ferromagnetic fcc Co (lower in r²SCAN than its usual form) and black P (measured enthalpies usually start from red P or else from white P, which lies higher).", "The relaxed crystal is itself among the listed phases, one from OQMD."]}, "run_times": {"relaxation_and_ground_state": ["The learned potential PET-OMat, first guess at the structure, which DFT may not use (5 atoms): 8 s on 4 vCPUs (AMD EPYC).", "r²SCAN single point (5 atoms, 100 k-points, spin-polarised): 48 s on 4 vCPUs (AMD EPYC).", "r²SCAN relaxation (5 atoms, 400 k-points, spin-polarised, 7 steps): 26 s on 4 vCPUs (AMD EPYC).", "r²SCAN relaxation (10 atoms, 225 k-points, spin-polarised, 6 steps): 38 s on 16 vCPUs (AMD EPYC).", "r²SCAN single point, 10 runs (spin-polarised): from 8 s (5 atoms, 400 k-points, light settings) to 18 s (10 atoms, 200 k-points, light settings) on 4 vCPUs (AMD EPYC), summing to 2.1 min.", "r²SCAN single point, 5 runs (spin-polarised): from 11 s (10 atoms, 288 k-points, light settings) to 34 s (20 atoms, 128 k-points, light settings) on 16 vCPUs (AMD EPYC), summing to 1.9 min.", "r²SCAN single point with band energies (5 atoms, 972 k-points, bands at 210 k-points, spin-polarised): 16 s on 16 vCPUs (AMD EPYC).", "r²SCAN single point with band energies (5 atoms, 972 k-points, bands at 28 k-points, spin-polarised): 26 s on 4 vCPUs (AMD EPYC).", "Together these used 61 vCPU-minutes."]}}